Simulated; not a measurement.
{"material": "amorphous SiO₂/largely crystalline HfO₂ with an oxide layer of In, at 3.6×10¹⁴ cations/cm²", "family": "thinner and thicker dipole layers between amorphous silica and largely crystalline hafnia", "design": {"dopant": "In", "codopant": null, "share": 50, "cations": 4}, "added_cations_1e14_per_cm2": {"In": 3.63}, "method": "Learned potentials made this structure. NEP89 quenched the two films, and PET-MAD relaxed them, and then, with every mass set to 25 u, melted the middle of the stack at 5000 K, held it at 3200 K for 4.5 ps, cooled it to 1400 K in 9 ps and then to 100 K, and relaxed it. r²SCAN at 500 eV (PAW, Γ point, dipole correction) then relaxed it for up to 12 steps, towards 0.12 eV/Å. Atoms tagged 0 stayed where the potentials put them, and those tagged 2 moved as one body. The undoped stacks' and crystalline oxides' values were calculated beforehand in the DFT code, with the same PAW files. A threshold shift is the vacuum step of a blank, which is the same stack with a layer of HfO₂, less this stack's. The blank's layer has as many cations as this one. What HSE06 adds to the blank is taken from a blank with eight. No cell was tested for whether bonds still join the silica to the hafnia.", "check_against_measurements": "At this dose the method failed its check. With La, Al and Y, mean shifts from the blank were 0.165 V off, where predicting no shift gives 0.166, though the three came out in the measured order. From the stack with no layer, which wasn't the check's zero, they were 0.05 V off. The measured values were interpolated or scaled from other doses, and the other elements and quantities are unchecked at this one. No measured shift was compared for In.", "limits": "There is no silicon channel, gate metal or fixed charge, and the layer was put at the interface by hand. The potentials have no explicit long-range electrostatics. PET-MAD's energies favour large dipoles more than r²SCAN's do, so it probably exaggerates differences between layers. The slab's free faces can set its gap. The melt's height is fixed by an assumed volume for each oxide, which the added thickness mostly repeats.", "note": "This is one small glass. Its step scatters from glass to glass by 0.6 to 1.2 V, depending on the layer, so only the mean of many is a prediction. A state's shares are as the DFT code divides it among the atoms, and another division would give other shares.", "zero_of_the_shifts": "The blank only adds HfO₂ to HfO₂, which should shift nothing, yet its vacuum step lies 0.21 ± 0.05 V from that of the stack with no layer, for an unknown cause. So the zero of these shifts is unsure by about that much, and those from the blank were mostly more negative than the measured ones. This layer's mean shift is negative from the blank and positive from the stack with no layer, so the calculation doesn't show which way it moves a threshold.", "threshold_shift_of_all_cells_V": {"mean": -0.152, "standard_error": 0.062, "cells": 127, "mean_from_the_stack_with_no_layer": 0.06}, "r2SCAN": {"vacuum_step_hafnia_less_silica_eV": -3.265, "slab_gap_eV": 1.811, "highest_filled_state_shares": {"Si": 0.04, "O": 0.96, "Hf": 0.0, "In": 0.0}, "lowest_empty_state_shares": {"Si": 0.03, "O": 0.55, "Hf": 0.19, "In": 0.24}, "threshold_shift_V": 1.824, "largest_force_left_eV_per_angstrom": 0.053, "dopants": {"In": {"effective_coordination_number": 4.65, "oxygen_bond_angstrom": 2.129, "share_of_its_oxygens_on_Si": 0.56, "share_of_its_oxygens_on_Hf": 0.61}}, "Si_O_Si_bridges": 40, "oxygens_on_one_Si": 18, "O_O_bonds": 0}, "structure_from_the_learned_potentials": {"cell_angstrom": [10.5, 10.5, 28.0], "elements": "Si Si Si O O Si O Si O O O O O Si O Si O Si O O O Si O O Si O O O O O Si Si Si O Si Si O Si O O O O Si O Si O O O O O Si Si O O O Si Si O O O Si O O Si O O O O O O O O O O Hf O Hf Hf Hf O O Hf O O O O O O Hf Hf O Hf Hf O O Hf Hf O O Hf Hf Hf O O O Hf O Hf O Hf Hf O O O O O Hf O O Hf O O O O O O O O O O Hf O O O O O Hf O O Hf O O O Hf In O O O In O In In O O", "tags": "0111111110000101010111011111001000110011111001111100000000010000100101112111222211211221122121221212212121112212111211221111212112112221212222211111111111", "positions_angstrom": [[6.223, 4.49, 6.665], [5.57, 4.604, 9.55], [0.127, 10.476, 12.375], [7.856, 4.851, 14.201], [9.804, 6.903, 13.191], [2.564, 4.663, 10.362], [1.156, 4.748, 9.501], [3.235, 3.076, 15.276], [3.921, 6.997, 13.477], [4.187, 0.811, 6.014], [7.568, 8.087, 6.116], [6.368, 3.982, 8.193], [7.666, 4.291, 5.917], [8.081, 4.863, 17.882], [9.73, 7.758, 7.597], [4.268, 2.458, 11.245], [4.166, 2.169, 8.209], [8.778, 2.203, 11.047], [9.373, 4.705, 7.852], [1.252, 10.094, 11.303], [4.336, 2.12, 12.815], [4.065, 7.872, 12.047], [4.89, 8.663, 6.47], [2.328, 5.553, 11.709], [9.396, 7.803, 11.855], [9.52, 3.211, 10.035], [8.076, 7.349, 11.109], [9.464, 9.356, 12.444], [3.679, 10.112, 8.308], [10.27, 10.38, 7.325], [7.246, 10.286, 9.578], [9.988, 9.17, 8.339], [6.169, 7.696, 6.925], [6.127, 0.39, 8.49], [6.579, 7.497, 10.227], [8.613, 3.604, 13.505], [9.416, 6.224, 5.568], [9.2, 7.764, 6.063], [0.984, 0.318, 13.76], [3.929, 5.061, 9.5], [2.13, 3.368, 14.115], [7.154, 7.68, 14.452], [1.4, 8.691, 10.49], [8.571, 9.499, 9.016], [10.389, 3.931, 8.864], [6.564, 9.229, 10.561], [2.826, 3.122, 10.861], [8.637, 6.329, 16.895], [0.233, 7.648, 10.938], [5.471, 3.386, 10.661], [9.216, 4.729, 6.221], [3.746, 9.859, 6.688], [6.428, 7.874, 8.549], [5.076, 3.48, 6.06], [2.205, 9.547, 6.147], [0.645, 10.102, 5.992], [0.906, 2.618, 6.322], [0.977, 9.071, 8.959], [0.717, 1.18, 5.52], [7.862, 1.108, 10.338], [3.995, 2.358, 6.588], [5.842, 6.102, 6.627], [2.51, 2.918, 6.196], [4.596, 0.791, 8.971], [4.354, 0.975, 10.538], [0.59, 2.769, 7.942], [10.373, 3.712, 5.646], [2.838, 8.16, 10.997], [10.183, 8.895, 5.297], [5.262, 7.27, 11.226], [7.918, 3.022, 12.161], [6.578, 4.414, 17.339], [9.667, 4.786, 20.881], [4.269, 8.859, 18.371], [9.686, 2.435, 18.652], [0.933, 8.619, 18.526], [0.918, 0.651, 21.174], [6.167, 8.56, 22.271], [2.663, 3.313, 22.273], [6.167, 10.034, 20.882], [9.969, 1.416, 11.947], [7.929, 10.277, 17.46], [6.166, 2.061, 20.689], [0.374, 5.637, 15.318], [6.324, 1.253, 17.076], [4.415, 2.017, 22.646], [0.917, 2.022, 22.646], [4.471, 1.028, 18.973], [6.171, 2.524, 18.623], [9.666, 3.315, 22.274], [2.668, 10.036, 20.888], [9.52, 7.531, 18.47], [6.164, 3.312, 22.273], [2.69, 5.965, 17.142], [0.917, 7.27, 22.647], [9.67, 8.564, 22.275], [4.609, 0.017, 17.042], [2.667, 2.064, 20.688], [9.465, 4.071, 17.322], [4.416, 0.65, 21.173], [4.414, 5.898, 21.167], [8.659, 6.485, 14.824], [6.17, 7.31, 20.684], [4.602, 6.232, 19.007], [7.912, 2.017, 22.645], [0.943, 4.88, 17.132], [9.528, 9.015, 16.928], [2.655, 2.184, 18.535], [7.918, 7.267, 22.64], [0.916, 5.903, 21.171], [5.962, 7.763, 18.441], [0.913, 4.464, 22.7], [7.957, 3.518, 19.036], [7.823, 8.705, 18.822], [4.317, 4.25, 15.384], [4.415, 4.458, 22.695], [5.205, 7.887, 14.73], [0.549, 6.098, 18.75], [9.673, 2.066, 20.69], [2.667, 8.562, 22.273], [1.0, 3.401, 18.736], [3.887, 1.589, 15.42], [2.534, 0.48, 17.262], [7.945, 0.965, 19.073], [7.915, 4.459, 22.696], [7.94, 6.064, 19.061], [9.669, 10.036, 20.887], [5.404, 6.873, 16.561], [6.292, 9.24, 16.903], [6.166, 4.784, 20.881], [0.689, 10.25, 17.453], [10.132, 4.045, 12.973], [4.418, 7.265, 22.64], [2.665, 7.313, 20.687], [9.677, 7.316, 20.688], [2.264, 3.232, 16.656], [7.915, 5.898, 21.169], [9.657, 1.072, 17.112], [2.664, 4.786, 20.885], [7.916, 0.648, 21.174], [4.419, 9.707, 22.698], [7.915, 9.708, 22.699], [0.919, 9.712, 22.703], [4.59, 5.105, 17.139], [1.127, 5.448, 13.313], [8.961, 2.442, 14.59], [4.598, 9.229, 12.843], [0.823, 0.902, 19.076], [3.788, 0.384, 13.665], [4.329, 3.458, 18.4], [0.394, 2.291, 13.968], [2.682, 7.458, 18.59], [6.553, 5.805, 9.922], [4.142, 9.476, 15.37]]}, "structure_after_r2SCAN": {"cell_angstrom": [10.5, 10.5, 28.0], "elements": "Si Si Si O O Si O Si O O O O O Si O Si O Si O O O Si O O Si O O O O O Si Si Si O Si Si O Si O O O O Si O Si O O O O O Si Si O O O Si Si O O O Si O O Si O O O O O O O O O O Hf O Hf Hf Hf O O Hf O O O O O O Hf Hf O Hf Hf O O Hf Hf O O Hf Hf Hf O O O Hf O Hf O Hf Hf O O O O O Hf O O Hf O O O O O O O O O O Hf O O O O O Hf O O Hf O O O Hf In O O O In O In In O O", "tags": "0111111110000101010111011111001000110011111001111100000000010000100101112111222211211221122121221212212121112212111211221111212112112221212222211111111111", "positions_angstrom": [[6.223, 4.49, 6.665], [5.53, 4.628, 9.524], [0.062, 10.627, 12.272], [7.511, 5.064, 13.969], [9.615, 7.123, 13.139], [2.525, 4.725, 10.318], [1.114, 4.804, 9.476], [2.812, 3.414, 15.118], [3.831, 7.253, 13.47], [4.187, 0.811, 6.014], [7.568, 8.087, 6.116], [6.368, 3.982, 8.193], [7.666, 4.291, 5.917], [7.529, 5.3, 17.701], [9.73, 7.758, 7.597], [4.181, 2.504, 11.193], [4.166, 2.169, 8.209], [8.657, 2.286, 10.971], [9.373, 4.705, 7.852], [1.25, 10.202, 11.287], [4.146, 2.2, 12.774], [4.061, 8.052, 12.018], [4.89, 8.663, 6.47], [2.258, 5.624, 11.661], [9.324, 7.966, 11.761], [9.473, 3.265, 10.015], [8.074, 7.405, 10.989], [9.382, 9.534, 12.302], [3.679, 10.112, 8.308], [10.27, 10.38, 7.325], [7.239, 10.287, 9.552], [9.988, 9.17, 8.339], [6.169, 7.696, 6.925], [6.127, 0.39, 8.49], [6.539, 7.527, 10.203], [8.317, 3.817, 13.338], [9.416, 6.224, 5.568], [9.2, 7.764, 6.063], [0.901, 0.533, 13.668], [3.894, 5.109, 9.46], [1.798, 3.615, 13.872], [6.908, 7.991, 14.347], [1.409, 8.772, 10.481], [8.571, 9.499, 9.016], [10.389, 3.931, 8.864], [6.544, 9.265, 10.551], [2.751, 3.169, 10.777], [8.158, 6.716, 16.712], [0.254, 7.75, 11.009], [5.398, 3.419, 10.64], [9.216, 4.729, 6.221], [3.746, 9.859, 6.688], [6.428, 7.874, 8.549], [5.076, 3.48, 6.06], [2.205, 9.547, 6.147], [0.645, 10.102, 5.992], [0.906, 2.618, 6.322], [0.977, 9.071, 8.959], [0.717, 1.18, 5.52], [7.845, 1.12, 10.289], [3.995, 2.358, 6.588], [5.842, 6.102, 6.627], [2.51, 2.918, 6.196], [4.596, 0.791, 8.971], [4.31, 1.007, 10.527], [0.59, 2.769, 7.942], [10.373, 3.712, 5.646], [2.848, 8.27, 10.951], [10.183, 8.895, 5.297], [5.258, 7.367, 11.27], [7.719, 3.077, 12.03], [6.036, 4.819, 17.146], [9.071, 5.282, 20.67], [3.734, 9.308, 18.148], [9.11, 2.867, 18.442], [0.371, 9.064, 18.334], [0.322, 1.147, 20.963], [5.571, 9.055, 22.06], [2.067, 3.808, 22.062], [5.571, 10.529, 20.67], [9.885, 1.564, 11.906], [7.367, 10.722, 17.237], [5.571, 2.556, 20.477], [-0.065, 5.844, 15.145], [5.78, 1.676, 16.888], [3.819, 2.512, 22.435], [0.321, 2.517, 22.435], [3.897, 1.483, 18.763], [5.617, 2.975, 18.405], [9.071, 3.81, 22.062], [2.072, 10.532, 20.676], [8.957, 7.972, 18.246], [5.568, 3.807, 22.062], [2.15, 6.406, 16.951], [0.321, 7.765, 22.436], [9.074, 9.059, 22.064], [4.048, 0.457, 16.787], [2.071, 2.559, 20.477], [8.917, 4.496, 17.164], [3.821, 1.145, 20.962], [3.819, 6.393, 20.955], [8.326, 6.682, 14.634], [5.574, 7.805, 20.473], [4.02, 6.697, 18.826], [7.317, 2.512, 22.433], [0.439, 5.269, 16.984], [8.975, 9.439, 16.736], [2.107, 2.603, 18.316], [7.322, 7.762, 22.429], [0.32, 6.398, 20.959], [5.416, 8.204, 18.246], [0.317, 4.959, 22.488], [7.394, 3.982, 18.874], [7.252, 9.178, 18.603], [3.846, 4.62, 15.234], [3.819, 4.953, 22.483], [4.981, 8.358, 14.651], [-0.003, 6.554, 18.58], [9.077, 2.561, 20.478], [2.072, 9.057, 22.062], [0.45, 3.817, 18.538], [3.439, 1.939, 15.32], [1.963, 0.894, 17.072], [7.365, 1.431, 18.865], [7.319, 4.954, 22.484], [7.326, 6.54, 18.842], [9.073, 10.532, 20.675], [4.984, 7.256, 16.446], [5.757, 9.66, 16.586], [5.57, 5.279, 20.67], [0.126, 10.681, 17.25], [9.826, 4.265, 12.807], [3.822, 7.76, 22.429], [2.07, 7.808, 20.475], [9.082, 7.811, 20.476], [1.751, 3.625, 16.44], [7.32, 6.394, 20.958], [9.085, 1.49, 16.926], [2.068, 5.281, 20.673], [7.321, 1.143, 20.962], [3.823, 10.202, 22.487], [7.32, 10.204, 22.488], [0.323, 10.207, 22.492], [4.047, 5.544, 16.946], [0.843, 5.635, 13.098], [8.688, 2.705, 14.481], [4.466, 9.486, 12.782], [0.242, 1.345, 18.871], [3.252, 0.552, 13.49], [3.77, 3.912, 18.211], [0.096, 2.51, 13.829], [2.131, 7.933, 18.373], [6.481, 5.827, 9.956], [3.565, 9.801, 15.207]]}, "run_times": ["melt and quench of 2 cells with the learned potential PET-MAD, 64 runs (154 atoms): 1,990 to 5,156 s each on 4 vCPUs (AMD EPYC, Intel Xeon).", "r²SCAN relaxation, 127 runs (154 atoms): 94 to 569 s each on 16 vCPUs (AMD EPYC, Intel Xeon).", "HSE06 single point, 4 runs (154 atoms): 332 to 412 s each on 16 vCPUs (AMD EPYC)."]}